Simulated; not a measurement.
{"formula": "CuCoP2O7", "space_group": "P1", "property": "phonon spectrum", "method": {"name": "harmonic phonons by finite displacements in r²SCAN+U", "program": "Our DFT code for the forces and phonopy 4.13 for the interpolation, with our own scripts for the force constants and sums", "known_error": "In our tests of r²SCAN, 11 of 136 crystals with a measured structure had an imaginary mode, and in 7 crystals whose lowest mode was at 20i to 73i cm⁻¹, VASP's lay within 9 cm⁻¹ of it."}, "notes": ["The force constants are from frozen waves at 12 distinct wavevectors, on a superlattice that is at least 10 Å across.", "The LO–TO splitting is from Born charges and ε∞ found by perturbation theory in our DFT code with PBEsol+U, on the crystal as relaxed in PBEsol+U, with a U of 3.32 eV on Co and 7 eV on Cu, so the longitudinal modes and the highest frequency are less sure than the rest.", "The optical frequencies at Γ are without the shift of the longitudinal modes.", "The zone's boundary is listed only where a wave doubles the cell.", "The dispersion's lines are in the reciprocal axes of the conventional cell, and run from Γ up to the wave that doubles the primitive cell. A point with * is interpolated, which is least sure for the lowest branches, and can make a real mode imaginary. At ζ = 0 the longitudinal modes have their shift for that direction.", "A negative frequency is an imaginary one.", "Wavevectors q are in the reciprocal axes of the conventional cell.", "The remaining notes are on the crystal's structure and ground state.", "r²SCAN binds monovalent Cu in oxides too weakly against divalent Cu and the metal, by about 0.1 eV for each Cu atom in our test against measurement. So it makes Cu₂O unstable against CuO and Cu, though the real one is stable.", "r²SCAN+U can choose the wrong magnetic order, or give one to a crystal that really has none.", "With a U, an order of the d orbitals can distort a crystal far more than it really does."], "caution": "Some of these results are doubtful; see the notes after them.", "values": {"has_imaginary_modes": true, "most_imaginary_frequency_cm-1": -51, "most_imaginary_at": "q = (1/2, 1/2, 0)", "highest_frequency_cm-1": 1210, "optical_frequencies_at_gamma_cm-1": [58, 86, 130, 149, 156, 189, 196, 213, 270, 320, 350, 365, 372, 388, 406, 413, 466, 505, 519, 527, 565, 590, 714, 930, 1011, 1048, 1072, 1102, 1107, 1140], "highest_longitudinal_frequency_at_gamma_cm-1": 1210, "frequencies_at_zone_boundary_cm-1": {"q = (1/2, 1/2, 0)": [-51, 85, 104, 113, 130, 142, 164, 182, 200, 210, 231, 253, 298, 323, 332, 377, 390, 399, 409, 441, 510, 543, 565, 571, 596, 710, 939, 1010, 1059, 1088, 1119, 1124, 1172], "q = (1/2, 1/2, 1/2)": [-31, 76, 104, 110, 111, 122, 126, 168, 181, 188, 213, 273, 322, 342, 358, 380, 391, 402, 412, 431, 505, 524, 547, 567, 590, 724, 959, 1007, 1045, 1087, 1114, 1122, 1164], "q = (1/2, 0, 1/2)": [-30, 88, 97, 118, 125, 136, 167, 189, 197, 221, 246, 271, 295, 318, 333, 367, 390, 395, 404, 436, 508, 540, 548, 585, 606, 712, 937, 1014, 1053, 1087, 1124, 1129, 1172], "q = (0, 0, 1/2)": [-28, 70, 94, 111, 129, 142, 164, 168, 189, 216, 229, 244, 285, 338, 351, 374, 391, 405, 426, 456, 508, 514, 558, 593, 605, 708, 948, 1024, 1056, 1078, 1107, 1125, 1188], "q = (0, 1/2, 0)": [19, 78, 97, 113, 118, 137, 161, 180, 200, 230, 241, 254, 290, 323, 344, 372, 391, 394, 419, 453, 507, 514, 566, 587, 609, 706, 963, 1024, 1028, 1086, 1115, 1124, 1196], "q = (1/2, 0, 0)": [23, 82, 117, 120, 133, 140, 160, 190, 205, 234, 253, 263, 284, 294, 344, 361, 380, 386, 418, 459, 511, 524, 545, 570, 602, 720, 953, 1008, 1028, 1101, 1108, 1133, 1199], "q = (0, 1/2, 1/2)": [51, 85, 108, 116, 137, 142, 163, 180, 207, 225, 254, 256, 275, 302, 357, 365, 375, 404, 418, 453, 502, 516, 535, 565, 619, 727, 943, 1009, 1047, 1088, 1115, 1116, 1192]}, "dispersion_cm-1": {"(ζ, 0, 0)": {"ζ = 0": [0, 0, 0, 62, 99, 132, 155, 157, 189, 196, 214, 291, 336, 354, 370, 374, 390, 406, 414, 466, 512, 520, 528, 565, 590, 714, 930, 1032, 1049, 1101, 1105, 1137, 1190], "ζ = 1/4*": [18, 60, 81, 110, 122, 142, 154, 162, 186, 211, 237, 267, 314, 334, 359, 374, 379, 401, 409, 464, 517, 523, 532, 567, 595, 717, 942, 1025, 1036, 1101, 1106, 1135, 1194], "ζ = 1/2": [23, 82, 117, 120, 133, 140, 160, 190, 205, 234, 253, 263, 284, 294, 344, 361, 380, 386, 418, 459, 511, 524, 545, 570, 602, 720, 953, 1008, 1028, 1101, 1108, 1133, 1199]}, "(0, ζ, 0)": {"ζ = 0": [0, 0, 0, 58, 87, 130, 156, 160, 195, 197, 216, 271, 321, 352, 369, 372, 391, 406, 415, 468, 505, 526, 564, 565, 602, 714, 958, 1012, 1049, 1079, 1107, 1130, 1197], "ζ = 1/4*": [30, 61, 68, 94, 116, 129, 152, 164, 195, 205, 226, 267, 309, 338, 360, 372, 390, 403, 414, 461, 505, 519, 563, 577, 607, 711, 961, 1016, 1041, 1083, 1110, 1128, 1197], "ζ = 1/2": [19, 78, 97, 113, 118, 137, 161, 180, 200, 230, 241, 254, 290, 323, 344, 372, 391, 394, 419, 453, 507, 514, 566, 587, 609, 706, 963, 1024, 1028, 1086, 1115, 1124, 1196]}, "(0, 0, ζ)": {"ζ = 0": [0, 0, 0, 67, 87, 130, 156, 159, 190, 199, 216, 282, 322, 351, 366, 372, 388, 407, 418, 466, 505, 526, 546, 580, 607, 714, 940, 1038, 1053, 1072, 1103, 1127, 1187], "ζ = 1/4*": [28, 60, 67, 95, 114, 123, 152, 161, 189, 201, 230, 260, 308, 349, 359, 372, 392, 404, 420, 462, 506, 520, 553, 584, 609, 711, 944, 1031, 1055, 1075, 1105, 1126, 1187], "ζ = 1/2": [-28, 70, 94, 111, 129, 142, 164, 168, 189, 216, 229, 244, 285, 338, 351, 374, 391, 405, 426, 456, 508, 514, 558, 593, 605, 708, 948, 1024, 1056, 1078, 1107, 1125, 1188]}}, "density_of_states": {"bin_width_cm-1": 100, "percent_of_modes": [8, 19, 11, 15, 7, 13, 2, 3, 0, 3, 9, 9, 0], "percent_imaginary": 1.1}, "mean_frequency_cm-1": null, "zero_point_energy_meV_per_atom": null, "vibrational_entropy_J_per_K_mol_atoms": null, "isochoric_heat_capacity_J_per_K_mol_atoms": null}, "structure": {"cell": {"a": 4.555, "b": 5.231, "c": 5.411, "alpha": 101.29, "beta": 100.87, "gamma": 101.12}, "sites": [["Cu", "1a", 0, 0, 0], ["Co", "1a", 0.9897, 0.6456, 0.4066], ["P", "1a", 0.4231, 0.5123, 0.895], ["P", "1a", 0.6038, 0.1, 0.4763], ["O", "1a", 0.2399, 0.6717, 0.7521], ["O", "1a", 0.243, 0.3541, 0.0467], ["O", "1a", 0.2905, 0.9322, 0.3093], ["O", "1a", 0.5323, 0.3089, 0.6952], ["O", "1a", 0.7277, 0.6955, 0.0681], ["O", "1a", 0.7874, 0.932, 0.6183], ["O", "1a", 0.7883, 0.2535, 0.3249]], "relaxed_in": "r²SCAN+U (U = 2.3 eV on Co)", "starting_structure": "a calculated one from the Materials Project"}, "ground_state": {"method": "r²SCAN+U", "program": "our DFT code", "energy_above_hull_meV_per_atom": 25, "magnetic_order": "antiferromagnetic"}, "notes_on_the_results": {"notes": ["There are imaginary modes at 5 of the 12 wavevectors that were calculated. The lowest calculated mode is 51i cm⁻¹ at q = (1/2, 1/2, 0). It has 62% of its kinetic energy on O, 16% on Co and 15% on Cu. O moves furthest. So the crystal would distort at 0 K, unless zero-point motion prevents it. Heat can make such a structure stable, which harmonic phonons can't show.", "The sums over the modes don't count as values, since they need every mode to be real. With every imaginary mode, which is 1.1% of all, taken as a real one of the same size, the sums over the zone give a mean frequency of 479 cm⁻¹, a zero-point energy of 89.0 meV per atom, and at 298 K an entropy of 18.2 and a heat capacity of 16.5 J/(K·mol of atoms). The lowest gap in the spectrum runs from 471 to 498 cm⁻¹.", "The forces are those of its calculated antiferromagnetic order at 0 K.", "Its d or f orbitals are ordered, and how its modes split depends on which of their states the search found.", "The remaining notes are on the crystal's structure and ground state.", "The crystal's relaxation began in space group C2 with 11 atoms in the primitive cell, and didn't keep that symmetry.", "The crystal lies 25 meV per atom above another structure of this formula, one built by analogy with a form of ZnCoP₂O₇, in space group P2_1/c.", "The crystal has moments on Cu, which has no U, and in our tests on such compounds the gap in r²SCAN+U was typically a third of HSE06's."]}, "run_times": {"this_property": ["Our DFT code, r²SCAN+U single point, 430 runs (spin-polarised): from 23 s (22 atoms, 96 k-points) to 3.1 min (88 atoms, 24 k-points) on 16 vCPUs (AMD EPYC), summing to 9.7 h.", "Our DFT code, PBEsol+U single point, 4 runs (22 atoms, spin-polarised): from 16 s (24 k-points, light settings) to 38 s (48 k-points) on 4 vCPUs (AMD EPYC), summing to 1.9 min.", "Our DFT code, PBEsol+U single point (22 atoms, 168 k-points, spin-polarised): 26 s on 16 vCPUs (AMD EPYC).", "Our DFT code, PBEsol+U search for the lowest filling of the orbitals, 2 runs (22 atoms, 18 k-points, spin-polarised, light settings): 23 to 62 s each on 4 vCPUs (AMD EPYC).", "Our DFT code, PBEsol+U relaxation (22 atoms, 48 k-points, spin-polarised, 8 steps): 27 s on 16 vCPUs (AMD EPYC).", "Our DFT code, PBEsol+U single point with band energies, 3 runs (22 atoms, 168 k-points, spin-polarised): from 26 s (bands at 30 k-points) to 46 s (bands at 153 k-points) on 16 vCPUs (AMD EPYC), summing to 1.8 min.", "Our DFT code, PBEsol+U DFPT permittivity and Born charges with their ground state (22 atoms, 112 k-points, 128-point k-mesh for the field's response in a reduced basis, spin-polarised): 7.4 min on 16 vCPUs (AMD EPYC).", "phonopy, phonon spectrum and thermal properties from given force constants (11 atoms): 7 s on 4 vCPUs (AMD EPYC).", "phonopy, phonon density of states from given force constants (11 atoms): 3 s on 4 vCPUs (AMD EPYC).", "phonopy, phonon dispersion from given force constants (11 atoms): 2 s on 4 vCPUs (AMD EPYC).", "Together these used 159 vCPU-hours."]}}